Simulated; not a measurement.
{"formula": "Ba5Pu2O12", "space_group": "P-1", "property": "relaxed structure and formation energy", "method": {"name": "r²SCAN+U (U = 1 eV on Pu)", "program": "dft", "known_error": "On 18 oxides and halides of Np and Pu in our tests, each left out of the fit of its elements' energies, it missed measured formation enthalpies by 0.04 eV per atom on average, but, partly against estimated enthalpies, it put some halides 0.05 to 0.27 too low."}, "notes": ["A learned potential took the relaxation's first steps, and DFT finished it. No distortion of lower symmetry was looked for, except any that an order of spins or orbitals brings, so the crystal may be unstable against one.", "The values with spin–orbit coupling rest on a further run, with no atom moved and the spins started along c. All the others leave it out.", "The hull is built from a list of measured and predicted phases of these elements, in the same method. Most of those were relaxed by a learned potential and then loosely by DFT, which in a few left the potential's cell as it was.", "The energies of the metals with a U, and of O₂, F₂ and Cl₂, each have a shift that is fitted to measured formation enthalpies.", "The density takes Pu's mass number as 244.", "A label such as Ba1 counts that element's sites, in the structure's order.", "The formation energy is relative to bcc Ba, Pu's fitted energy and O₂'s fitted energy.", "Our list of phases has no other structure of this formula, so none was compared.", "The moments on plutonium are the spins alone, without the orbital moment, which opposes the spin and is usually as large or larger. The real moments on plutonium, and their order, may be quite different, or they may vanish.", "Plutonium has no stable isotope, so this crystal is radioactive.", "Its gap is called direct or indirect in the zone of the magnetic cell, which is twice as large as the crystal's primitive cell and folds its bands.", "The formation energy isn't corrected for spin–orbit coupling.", "In our tests on NpO₂ and PuO₂, the gap in r²SCAN+U was 0.9 to 1.4 eV too narrow (against the measured gaps in McCleskey et al., J. Appl. Phys. 113, 013515, 2013).", "With spin–orbit coupling a gap in r²SCAN+U is usually too narrow, so it needn't be nearer the real one than the gap without.", "r²SCAN+U can choose the wrong magnetic order, or give one to a crystal that really has none."], "caution": "Some of these results are doubtful; see the notes after them.", "values": {"formation_energy_eV_per_atom": -2.815, "energy_above_hull_meV_per_atom": 87, "band_gap_eV": 2.3, "gap_is_direct": false, "least_direct_gap_eV": 2.34, "density_g_per_cm3": 6.24, "volume_Å3_per_atom": 19.16, "magnetic_order": "antiferromagnetic", "kind_of_order_is_decided_in_this_method": false, "net_moment_μB_per_formula_unit": 0.0, "band_gap_with_spin_orbit_eV": 1.87, "dimensions_of_bonding": 3, "is_polar": false, "nearest_neighbours_Å": {"Pu–O": 1.97, "Ba–O": 2.52}, "neighbours": {"Ba1": "6 O (2 at 2.61, 2 at 2.75 and 2 at 2.98 Å) [2 more O at 3.54 Å]", "Ba2": "8 O at 2.57 to 3.07 Å [1 more O at 3.55 Å]", "Ba3": "6 O at 2.52 to 2.91 Å", "Pu": "6 O at 1.97 to 2.07 Å [PuO₆ octahedron, angles 86 to 96°]", "O1 and O3": "1 Pu at 1.97 to 1.98 Å and 2 Ba at 2.59 to 2.75 Å", "O2 and O5": "1 Pu at 2.00 to 2.07 Å and 3 Ba at 2.61 to 2.98 Å", "O4": "1 Pu at 1.99 Å and 4 Ba at 2.83 to 3.07 Å", "O6": "1 Pu at 2.04 Å and 3 Ba (1 at 2.52, 1 at 2.57 and 1 at 2.93 Å)"}, "shortest_distances_of_other_pairs_Å": {"Ba–Pu": 3.52, "Ba–Ba": 3.62}, "lowest_mixture_of_other_formulas": [{"formula": "Ba2PuO5", "space_group": "C2/c", "share_of_atoms": 0.842, "formation_energy_eV_per_atom": -3.037, "structure_is_from": "Alexandria"}, {"formula": "BaO2", "space_group": "I4/mmm", "share_of_atoms": 0.158, "formation_energy_eV_per_atom": -2.186, "structure_is_from": "the Materials Project"}], "energy_above_that_mixture_meV_per_atom": 87}, "structure": {"cell": {"a": 6.018, "b": 6.839, "c": 9.144, "alpha": 95.5, "beta": 91.75, "gamma": 103.33}, "sites": [["Ba", "1a", 0, 0, 0], ["Ba", "2i", 0.2201, 0.2289, 0.4937], ["Ba", "2i", 0.3237, 0.6802, 0.2136], ["Pu", "2i", 0.3134, 0.7797, 0.7282], ["O", "2i", 0.0076, 0.3768, 0.295], ["O", "2i", 0.2216, 0.053, 0.7602], ["O", "2i", 0.2924, 0.7501, 0.9409], ["O", "2i", 0.2997, 0.8135, 0.5145], ["O", "2i", 0.3591, 0.0692, 0.2429], ["O", "2i", 0.4334, 0.5282, 0.6754]], "relaxed_in": "r²SCAN+U (U = 1 eV on Pu)", "before_relaxation": {"source": "a calculated one from the Alexandria database", "space_group": "P-1", "cell": {"a": 6.149, "b": 6.916, "c": 9.223, "alpha": 94.85, "beta": 91.56, "gamma": 103.62}, "sites": [["Ba", "1a", 0, 0, 0], ["Ba", "2i", 0.2272, 0.2262, 0.4898], ["Ba", "2i", 0.3296, 0.684, 0.215], ["Pu", "2i", 0.3059, 0.7759, 0.7286], ["O", "2i", 0.0127, 0.378, 0.2958], ["O", "2i", 0.218, 0.0483, 0.7577], ["O", "2i", 0.2768, 0.745, 0.9417], ["O", "2i", 0.3003, 0.8128, 0.5145], ["O", "2i", 0.369, 0.0743, 0.2396], ["O", "2i", 0.4228, 0.5253, 0.6781]]}}, "notes_on_the_results": {"notes": ["The lowest orders that were compared lie within 1 meV per magnetic atom of each other, so in this method the crystal would order only below about 10 K, if at all, unless other pairs of spins couple more strongly.", "Through its 6 O, Ba1 shares edges with 2 Ba and 2 Pu, and corners with 6 Ba (Ba–O–Ba 111 to 142°) and 2 Pu. Through its 8 O, Ba2 shares faces with 1 Ba and 1 Pu, edges with 5 Ba and 2 Pu, and corners with 5 Ba and 1 Pu. Through its 6 O, Ba3 shares a face with 1 Ba, edges with 3 Ba and 1 Pu, and corners with 2 Ba (Ba–O–Ba 96 to 118°) and 4 Pu. Through its 6 O, Pu shares a face with 1 Ba, edges with 4 Ba, and corners with 6 Ba.", "The magnetic order is undecided, since the lowest states are too close to rank with confidence.", "The gap depends on the order: in r²SCAN+U and on the same k-points, another state, with a net moment of 2.0 μB per formula unit, has a gap that is 0.06 eV narrower.", "Occupations of the f shells' natural orbitals, out of 1 for each spin, with U = 1 eV on Pu: Pu, majority 0.99, 0.53 × 2, 0.48, 0.24, 0.22, 0.21 and minority 0.38, 0.37, 0.32, 0.21, 0.20, 0.19, 0.01. These 5f orbitals are found without spin–orbit coupling, which would mix them, so the real states are combinations of them.", "The electrons with a U may settle in several states, and this is the lowest that a search found in this cell.", "Its band edges weren't searched for again with spin–orbit coupling, so its gap with that may be too wide."]}, "run_times": {"relaxation_and_ground_state": ["The learned potential PET-OMat, first guess at the structure, which DFT may not use (19 atoms): 9 s on 4 vCPUs (Intel Xeon).", "r²SCAN+U single point, 27 runs (spin-polarised): from 10 s (19 atoms, 24 k-points, light settings) to 3.2 min (19 atoms, 120 k-points) on 16 vCPUs (Intel Xeon), summing to 19 min.", "r²SCAN+U single point, 3 runs (19 atoms, 18 k-points, light settings): from 23 s to 51 s (spin-polarised) on 4 vCPUs (Intel Xeon), summing to 1.8 min.", "r²SCAN+U search for the lowest filling of the orbitals (19 atoms, 8 k-points, spin-polarised, light settings): 29 s on 4 vCPUs (Intel Xeon).", "r²SCAN+U search for the lowest filling of the orbitals (38 atoms, 9 k-points, spin-polarised, light settings): 38 s on 16 vCPUs (Intel Xeon).", "r²SCAN+U relaxation (19 atoms, 30 k-points, spin-polarised, 11 steps): 3.5 min on 16 vCPUs (Intel Xeon).", "r²SCAN+U single point with band energies, 4 runs (38 atoms, spin-polarised): from 66 s (12 k-points, bands at 13 k-points) to 4.9 min (60 k-points, bands at 67 k-points) on 16 vCPUs (Intel Xeon), summing to 14 min.", "r²SCAN+U+SOC single point with band energies (38 atoms, 12 k-points, bands at 13 k-points): 11 min on 16 vCPUs (Intel Xeon).", "Together these used 13 vCPU-hours."]}}